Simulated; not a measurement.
{"formula": "Ag12Al3Sn", "space_group": "P4/mmm", "property": "Bader charges", "method": {"name": "r²SCAN, with Bader's analysis of the density", "program": "our DFT code", "known_error": "In our tests on over 100 crystals, our DFT code's and VASP's mean charges of an element differed by 0.01 e in the median, and by about 0.3 e at most, in perchlorates, where our DFT code's match a calculation with all the electrons."}, "notes": ["Sites are numbered by element in the order of the structure's list, and are given only where an element's atoms differ by 0.05 e or more.", "A Bader charge is not an oxidation state: in a salt it's usually smaller, and in an alloy it also counts how the atoms share the space.", "Our own script averages the atoms' charges, and gives any maximum of the density on a bond between two like atoms of a non-metal or metalloid to those atoms.", "Electrons between the atoms, as in an electride, count as an atom's unless the density has a maximum there.", "The values leave out spin–orbit coupling.", "The remaining notes are on the crystal's structure and ground state.", "r²SCAN puts grey tin, the reference for Sn, about 0.1 eV per atom too far below white tin, the metal (against the real difference in Mehl et al., arXiv:2010.07168). So a metal's formation energy can be about 0.1 eV too high for each Sn atom, as our fit to measured intermetallics also finds, with a wide scatter. That changes its energy above the hull only where elemental Sn is a competing phase."], "structure": {"cell": {"a": 4.098, "c": 16.393}, "sites": [["Ag", "1a", 0, 0, 0], ["Ag", "1b", 0, 0, 0.5], ["Ag", "2g", 0, 0, 0.2437], ["Ag", "4i", 0, 0.5, 0.1217], ["Ag", "4i", 0, 0.5, 0.3652], ["Al", "1c", 0.5, 0.5, 0], ["Al", "2h", 0.5, 0.5, 0.2439], ["Sn", "1d", 0.5, 0.5, 0.5]], "relaxed_in": "r²SCAN", "starting_structure": "a calculated one from the Alexandria database"}, "values": {"mean_charges_e": {"Ag": -0.27, "Al": 1.0, "Sn": 0.26}, "charges_of_unlike_sites_e": {"Ag1": -0.3, "Ag2": -0.13, "Ag3": -0.29, "Ag4": -0.35, "Ag5": -0.22}, "mean_basin_volumes_Å3": {"Ag": 18.2, "Al": 12.1, "Sn": 20.3}}, "ground_state": {"method": "r²SCAN", "program": "our DFT code", "energy_above_hull_meV_per_atom": 58, "magnetic_order": "none"}, "run_times": {"this_property": ["Our DFT code, r²SCAN single point with Bader charges (16 atoms, 726 k-points): 25 s on 16 vCPUs (Intel Xeon)."]}}